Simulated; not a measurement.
{"formula": "ZnP", "space_group": "P-1", "property": "orbital make-up of the electronic states", "method": {"name": "r²SCAN, with Löwdin's projections of the states", "program": "our DFT code", "known_error": "In our tests on 61 crystals, our DFT code and VASP agreed within 0.05 eV on a centre and 1 point on a share nine times in ten, but another choice of orbitals often changes a share by 10 to 60% of itself, and typically moves a centre by 0.1 eV, or by 0.3 for an early metal's d and 0.7 for a metal's p."}, "notes": ["Our DFT code projects the states on free atoms' orbitals, made orthogonal by Löwdin's method, and our own script averages over energy, so counts and shares are approximate.", "A shell's centre is the mean energy of the middle 80% of its filled states, over all its element's atoms, and its marks are the means around their 10% and 90% points. Its count includes its share of the bonds, so a formally empty shell has one too.", "In our tests against measurement (in arXiv:1505.05245 and arXiv:2007.11150), r²SCAN put the d states of Zn and Cd 1.6 to 3.2 eV too high.", "Energies are from the Fermi level, and states are counted down to −17 eV. A shell may have gaps between its marks, so its centre is a mean and needn't be a level. Weight in a distant band can pull a mark far out, and the centre too.", "Densities of states are of both spins, and are converged to about 5%, except beside narrow peaks and in dips. Those at the Fermi level are averaged over about 0.1 eV, so beside a steep edge they take in its tail.", "The rest of the states lies in shells that aren't named, such as most elements' outer s, or in no orbital, as between the atoms. Most metals' empty p shells aren't projected on, so their neighbours' counts and shares take in part of that weight."], "caution": "The crystal's structure or ground state is in some doubt; see the notes after the results.", "values": {"filled_shells": {"Zn 3d": {"electrons_per_atom": 10.0, "centre_eV": -7.83, "lower_mark_eV": -8.1, "upper_mark_eV": -7.2}, "P 3p": {"electrons_per_atom": 4.2, "centre_eV": -4.03, "lower_mark_eV": -8.2, "upper_mark_eV": -1.4}}, "states_at_the_fermi_level_per_eV_per_atom": 0.012, "mean_states_per_eV_per_atom_in_ranges_from_the_fermi_level": {"−1.5 to 0 eV": 0.18, "−0.3 to 0 eV": 0.021, "0 to 0.3 eV": 0.016, "0 to 1.5 eV": 0.17}, "shares_at_the_fermi_level_percent": {"P 3p": 68, "Zn 3d": 3, "the rest": 29}, "states_at_the_fermi_level_per_eV_per_atom_of_its_element": {"Zn 3d": 0.001, "P 3p": 0.017}}, "structure": {"cell": {"a": 4.02, "b": 4.031, "c": 5.526, "alpha": 90.75, "beta": 107.4, "gamma": 119.54}, "sites": [["Zn", "2i", 0.0659, 0.2327, 0.2115], ["P", "2i", 0.449, 0.9145, 0.292]], "relaxed_in": "r²SCAN", "starting_structure": "a calculated one from the Alexandria database"}, "ground_state": {"method": "r²SCAN", "program": "our DFT code", "energy_above_hull_meV_per_atom": 79, "magnetic_order": "none"}, "notes_on_the_results": {"notes": ["Within 1.5 eV of the Fermi level the density of states, per eV and atom and averaged over about 0.1 eV, is highest (0.44) at the upper end of that range. Within 1.5 eV of the Fermi level it is lowest (0.006) at +0.05 eV.", "The remaining notes are on the crystal's structure and ground state.", "Another structure of this formula, one built by analogy in space group Pbca, lies 37 meV per atom below the crystal.", "The ground state's bands, in r²SCAN, touch or overlap only slightly, and that functional can close a real gap."]}, "run_times": {"this_property": ["Our DFT code, r²SCAN single point with density of states (4 atoms, 486 k-points, 4,940-point k-mesh for the density of states): 50 s on 16 vCPUs (AMD EPYC)."]}}